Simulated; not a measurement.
{"formula": "Zr6AgAl", "space_group": "I4/mmm", "property": "optical response and colour of a metal", "method": {"name": "r²SCAN", "program": "dft", "known_error": "In our tests on 21 metals, its reflectance near 633 nm missed the measured one by 4 percentage points in the median, but by 19 to 28 in copper, TiN and AuAl₂, and in an earlier test by 38 in VN."}, "notes": ["The spectrum is that of independent particles, without local fields or spin–orbit coupling. The free electrons' damping isn't calculated, but taken as 0.1 eV. The transitions between bands are smeared by 0.1 eV, and their lifetimes, which would smooth peaks and dips, are left out.", "A reflectance is a flat surface's at normal incidence, and the colour is that of its mirror reflection in daylight. They and ε are means over polarisations. The film is free-standing and has that mean ε, and the sunlight is AM1.5G. The sphere is far smaller than the wavelength, and a value for a range is a mean over photon energy.", "The lowest plasmon is taken as the first energy at which ε₁ rises through zero with an ε₂ under 2, or under 5 if that zero is sharp. The strongest peak of energy loss can lie far higher. Over 8 eV ε₁ often grazes zero, so the plasmon can be many eV wide, and another zero could have counted. Its energy hasn't been tested against measurement."], "values": {"unscreened_plasma_energy_of_free_electrons_eV": 3.79, "least_unscreened_plasma_energy_over_polarisations_eV": 2.71, "polarisation_of_plasmon_and_onset": "across c", "lowest_plasmon_eV": 15.87, "interband_onset_eV": null, "reflectance_percent": {"450 nm": 52, "550 nm": 55, "633 nm": 61, "650 nm": 61}, "permittivity_at_633_nm": {"ε1": -6.0, "ε2": 21}, "interband_ε2": {"0.5 eV": 54, "0.75 eV": 45, "1 eV": 34, "1.25 eV": 34, "1.5 eV": 31, "2 eV": 20, "3 eV": 14, "5 eV": 8.3}, "plasmonic_quality_−ε1/ε2_at_633_nm": 0.28, "colour_CIELAB": {"L*": 79, "a*": 4, "b*": 4, "C*": 6}, "sunlight_absorbed_by_an_opaque_piece_percent": 40, "daylight_through_a_10_nm_film_percent": 26, "width_of_hyperbolic_range_eV": 0.0, "absorption_of_a_small_sphere_in_water_um2_per_um3": {"400 to 700 nm": 16, "700 to 1350 nm": 4.5}, "mean_interband_ε2_from_800_to_2500_nm": 39}, "structure": {"cell": {"a": 4.536, "c": 16.913}, "sites": [["Zr", "4e", 0, 0, 0.2488], ["Zr", "8g", 0, 0.5, 0.117], ["Ag", "2a", 0, 0, 0], ["Al", "2b", 0, 0, 0.5]], "relaxed_in": "r²SCAN", "starting_structure": "a calculated one from the Alexandria database"}, "ground_state": {"method": "r²SCAN", "program": "dft", "energy_above_hull_meV_per_atom": 89, "magnetic_order": "none"}, "notes_on_the_results": {"notes": ["The free electrons' plasma energy is 3.79 eV (4.2 across c and 2.7 along c). The plasmon is given for light polarised across c, where the crystal conducts best. That polarisation's ε₁ first rises through zero at 2.39 eV, but with an ε₂ of 15 that is too damped to count as a plasmon. The lowest zero that is sharp, or has little loss, is the plasmon at 15.87 eV.", "For light polarised across c, the ε₂ of the transitions between bands is already over 1 at 0.3 eV, the lowest energy that is looked at, so no onset is given. A clear window, in which it stays under 1 just above the plasmon, is looked for only where the plasmon lies under 5 eV.", "At 633 nm, depending on the polarisation, it reflects 60% across c and 62% along c, a contrast of 3 points by the unrounded values.", "The absorption of a small sphere of it in water has no strong, clear peak between 0.5 and 5 eV, but rises to 62 μm² per μm³ by 5 eV. The sphere's plasmon needs ε₁ near −3.5 and a small ε₂.", "From 0.97 eV to 1.32 eV, ε₁ is negative for one polarisation and positive for another, and that is the widest of several such stretches. But to count as hyperbolic it has to be larger in size than ε₂ in both, and no such range is 0.05 eV wide. Within that stretch it comes nearest at 1.08 eV, where ε is −2.7 + 33i across c and 2.9 + 38i along c."]}, "run_times": {"this_property": ["r²SCAN single point with independent-particle optics (8 atoms, 400 k-points, 200-point k-mesh for the optics, 129 bands, k·p interpolation between the k-points): 35 s on 4 vCPUs (AMD EPYC)."]}}